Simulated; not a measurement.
{"layers_of": "Cp", "formula": "C5H5", "series": "Only the coverage changes.", "abbreviations": {"Cp": "cyclopentadienyl, C5H5"}, "face": "TiSi(210)", "about": "Part of a network of reactions for the thermal atomic layer deposition of TiSi on itself. The slab was cut from the crystal at rev-vdW-DF2's lattice (a = 6.520, b = 3.632, c = 4.994 Å), and is 8.2 Å thick, with its lowest 56% of atoms held and Si outermost. In rev-vdW-DF2 it had the lowest surface energy of 38 endings of 9 low-index faces that aren't polar, each in its smallest cell, at chemical potentials midway between those of the film's equilibria with its two neighbouring solids. In rev-vdW-DF2's tests of this slab with Cl, CO and an adatom, a finer k-mesh than the energies' moved an energy of adsorption by up to 0.005 eV (0.3%), a wider cell (where the site was the same) by 0.006 eV (0.4%), and more held layers by 0.03 eV (1.6%), where the percentages are of those energies' mean size.", "method": "Plane-wave PAW DFT in our DFT code. rev-vdW-DF2 made the structures and vibrations, from starts that learned potentials proposed, and r²SCAN+rVV10, optB88-vdW and RPBE are single points on those structures. optB88-vdW is close kin to rev-vdW-DF2, so their agreement shows little. RPBE has no dispersion, so it binds large fragments too weakly, to the slab and to each other. A star marks what is adsorbed. Energies are electronic, with no zero-point energy unless they say so. PET-MAD ran with D3 dispersion. The slab is Ti32Si32, with its lowest 36 atoms held, in a cell of 0.97 nm² by 27.5 Å, with a dipole correction. Its k-mesh is 2×2 shifted for structures and 3×3 shifted for energies, which are extrapolated from a Gaussian smearing of 0.2 eV. Each energy had a search for lower electronic states. rev-vdW-DF2's also tested for a magnet, and the other methods have spin only where it found one. Each layer is the lowest that was found with every copy whole and touching the slab, and with no atom of the slab over about 1.8 Å from its site. It has to repeat with the cell, so an order that doesn't fit is missed. Copies may not come within bonding distance, of about 1.25 single bonds, except by metal, Si or B atoms, or as bare P. Nothing here tests a layer against breaking up, or against a compound of the film. The cell holds only a few copies, and some counts can't pack evenly in it. So where the binding jumps, and by how much, depends on the cell as well as on the ligand. ", "known_errors": ["Against 9 binding energies of H, O and small molecules on Ru, Rh and Ir, derived from measurements, the mean absolute error was 0.33 eV (29% of the mean size) in rev-vdW-DF2, 0.49 (43%) in r²SCAN+rVV10, 0.33 (29%) in optB88-vdW and 0.29 (25%) in RPBE. In rev-vdW-DF2, all of them were too strong. RPBE's error is mostly that of NH₃ and two alkanes, which it binds too weakly or not at all. In rev-vdW-DF2, 7 differences between them of over 0.2 eV (0.61 on average) were 25% off, and 100% had the right sign. So rev-vdW-DF2 missed our pass mark (0.2 eV and 25%, with differences under 50% off and 85% right in sign). Trends between faces are barely tested. No measured case had a halogen, a precursor or a large ligand, or was on Mo or a compound.", "Against the 7 densest layers seen in vacuum on Ru and Rh, the mean absolute error was 0.10 of a layer (17% of the mean size) in rev-vdW-DF2, 0.14 (23%) in r²SCAN+rVV10, 0.10 (17%) in optB88-vdW and 0.08 (14%) in RPBE. Ours end where one more molecule binds by under 30 kT, partly at assumed temperatures, and Cl's and Br's were 56% and 31% too dense in rev-vdW-DF2, though slow sticking may limit the measured ones. Against 2 measured falls of binding with coverage on Ru, the mean absolute error was 0.18 eV (41% of the mean size) in rev-vdW-DF2, 0.15 (34%) in r²SCAN+rVV10, 0.18 (40%) in optB88-vdW and 0.07 (16%) in RPBE. So rev-vdW-DF2 met our pass mark (20% in the layers, and 0.2 eV and 50% in the falls). No measured case was of a large ligand, or on Mo or a compound.", "For 42 random fragments and faces, a search twice as long from another seed differed by 0.010 eV a copy on average over 216 counts (4% of their mean change with coverage), and 0.24 at worst, where no atom of the slab had moved by over 0.8 Å. Where one had, it was 0.037 eV a copy on average over 69 counts (11% of their mean change with coverage), and 0.23 at worst.", "In 54 random cases with no spin in the narrower cells, VASP's r²SCAN+rVV10 gave the changes in a copy's mean energy with coverage within 0.011 eV of this program's on average (2.4% of their mean size), and 0.05 eV at worst."], "search": "At each count the learned potential PET-MAD began 64 to 96 relaxations, of ordered and random arrangements and of changes to the lowest. Another learned potential also ranked the lowest, with short anneals. DFT relaxed up to 4 of each count, and a lower one may exist.", "reaction": "5 CH4(g) → (Cp)* + 7.5 H2(g)", "how_to_read": "A further copy's energy is the mean for those added since the row before. Structures have z from the clean slab's highest atom, and leave out H. Distances between copies leave out H.", "clean_face_in_rev-vdW-DF2": {"sides_Å": [[10.96, 0.0], [-4.55, 8.89]], "repeats_of_its_smallest_cell": 2, "work_function_eV": 4.59, "highest_atoms_Å": "Si 6.18 3.92 -0.66; Si 3.90 8.36 -0.66; Si 1.31 2.72 -0.66; Si -0.97 7.17 -0.66; Ti 3.59 3.91 -0.83; Ti 1.31 8.36 -0.83; Ti -0.22 0.63 -0.83; Ti -2.49 5.07 -0.83; Ti 5.59 6.35 -0.42; Ti 7.86 1.90 -0.42; Ti 0.66 5.27 -0.41; Ti 2.94 0.82 -0.42; Si 2.96 6.28 0.00; Si 5.24 1.83 0.00; Si -0.94 3.18 0.00; Si -3.21 7.63 0.00"}, "layers": [{"copies": 1, "per_nm²": 1.0, "each_further_copy_eV": {"rev-vdW-DF2": 4.6, "r²SCAN+rVV10": 5.38, "optB88-vdW": 4.55, "RPBE": 6.11, "range": "1.56 eV, 30% of their mean size (0.83 eV without RPBE)", "signs": "agree"}, "in_rev-vdW-DF2": {"copies_by_their_bonds": {"C to 1 Ti (×5)": 1}, "bonds_to_the_slab_Å": {"C–Ti": "2.37 to 2.42"}, "mean_bader_charge_e": -0.45, "work_function_eV": 4.22, "largest_move_of_a_slab_atom_Å": 0.68, "structure_Å": "C 6.17 5.03 2.24; C 6.81 6.29 2.34; C 5.80 7.29 2.42; C 4.54 6.64 2.38; C 4.77 5.24 2.26"}}, {"copies": 2, "per_nm²": 2.1, "mean_of_all_copies_eV": {"rev-vdW-DF2": 4.64, "r²SCAN+rVV10": 5.41, "optB88-vdW": 4.59, "RPBE": 6.28}, "in_rev-vdW-DF2": {"copies_by_their_bonds": {"C to 1 Ti (×5)": 2}, "bonds_to_the_slab_Å": {"C–Ti": "2.36 to 2.45"}, "to_the_nearest_other_copy_Å": "3.37", "mean_bader_charge_e": -0.49, "work_function_eV": 4.04, "largest_move_of_a_slab_atom_Å": 0.83, "structure_Å": "C 8.54 0.63 2.13; C 9.00 1.96 2.30; C 7.88 2.82 2.34; C 6.71 2.02 2.22; C 7.12 0.66 2.07; C -1.37 10.92 2.42; C -2.78 10.88 2.28; C -3.19 9.53 2.34; C -2.03 8.72 2.52; C -0.91 9.58 2.56"}}, {"copies": 3, "per_nm²": 3.1, "mean_of_all_copies_eV": {"rev-vdW-DF2": 4.9, "r²SCAN+rVV10": 5.66, "optB88-vdW": 4.83, "RPBE": 6.67}, "in_rev-vdW-DF2": {"copies_by_their_bonds": {"C to 1 Ti (×5)": 3}, "bonds_to_the_slab_Å": {"C–Ti": "2.35 to 2.48"}, "to_the_nearest_other_copy_Å": "3.06 to 3.45", "mean_bader_charge_e": -0.52, "work_function_eV": 3.95, "largest_move_of_a_slab_atom_Å": 0.87, "structure_Å": "C 3.56 0.48 2.63; C 2.17 0.19 2.51; C 1.50 1.37 2.14; C 2.47 2.40 2.04; C 3.74 1.85 2.36; C 6.02 4.96 2.21; C 6.64 6.21 2.37; C 5.64 7.22 2.40; C 4.38 6.57 2.28; C 4.62 5.17 2.14; C -0.73 6.36 2.17; C 0.66 6.54 2.37; C 1.21 5.28 2.69; C 0.17 4.32 2.68; C -1.04 4.99 2.36"}}, {"copies": 4, "per_nm²": 4.1, "mean_of_all_copies_eV": {"rev-vdW-DF2": 5.15, "r²SCAN+rVV10": 5.91, "optB88-vdW": 5.06, "RPBE": 6.93}, "in_rev-vdW-DF2": {"copies_by_their_bonds": {"C to 1 Ti (×5)": 3, "C to 1 Ti": 1}, "bonds_to_the_slab_Å": {"C–Ti": "2.30 to 2.48"}, "to_the_nearest_other_copy_Å": "3.00 to 3.36", "mean_bader_charge_e": -0.51, "work_function_eV": 4.46, "largest_move_of_a_slab_atom_Å": 0.87, "structure_Å": "C 5.65 6.88 4.12; C 4.36 6.28 3.93; C 4.38 5.58 2.74; C 5.66 5.79 2.10; C 6.44 6.56 3.03; C 2.49 -0.02 2.70; C 3.52 0.95 2.66; C 2.92 2.19 2.32; C 1.53 1.97 2.15; C 1.27 0.60 2.37; C 1.11 4.94 2.67; C 1.31 6.30 2.38; C 0.06 6.85 2.01; C -0.92 5.82 2.08; C -0.26 4.64 2.50; C 6.87 0.70 2.11; C 8.27 0.47 2.19; C 8.90 1.73 2.36; C 7.90 2.74 2.39; C 6.64 2.10 2.25"}}, {"copies": 5, "per_nm²": 5.1, "mean_of_all_copies_eV": {"rev-vdW-DF2": 5.93, "r²SCAN+rVV10": 6.72, "optB88-vdW": 5.86, "RPBE": 7.75}, "in_rev-vdW-DF2": {"copies_by_their_bonds": {"C to 1 Ti (×5)": 2, "C to 1 Si": 1, "C to 1 Ti (×2); H to 1 Ti (×2)": 1, "C to 1 Si; H to 1 Ti": 1}, "bonds_to_the_slab_Å": {"C–Si": "2.04 to 2.08", "C–Ti": "2.28 to 2.44", "H–Ti": "1.99 to 2.15"}, "to_the_nearest_other_copy_Å": "2.97 to 3.13", "mean_bader_charge_e": -0.56, "work_function_eV": 4.06, "largest_move_of_a_slab_atom_Å": 0.67, "structure_Å": "C -4.19 8.46 2.95; C -3.70 7.18 2.38; C -3.02 6.53 3.55; C -3.16 7.33 4.64; C -3.87 8.54 4.27; C 8.21 0.69 2.15; C 6.81 0.58 1.97; C 6.25 1.88 2.14; C 7.31 2.78 2.40; C 8.51 2.04 2.43; C 2.67 1.55 2.23; C 3.46 0.34 2.26; C 3.98 0.20 3.55; C 3.50 1.26 4.34; C 2.69 2.08 3.54; C 4.64 4.86 2.10; C 4.06 6.21 1.78; C 3.71 6.71 3.16; C 4.09 5.81 4.10; C 4.67 4.66 3.45; C 0.20 3.90 1.97; C -0.94 4.75 1.81; C -0.51 6.08 2.03; C 0.87 6.06 2.28; C 1.33 4.71 2.23"}}], "denser_layers": "The search stopped once further copies bound over 3.5 eV more weakly than a lone one on PET-MAD. Beyond 4 in the cell further copies bind over 3.5 eV more weakly than a lone one in rev-vdW-DF2, so those rows are forced packings. A real layer may saturate well before that, or take up more by rebuilding the face further.", "doubts": ["Some of these results are doubtful; see the notes after them."], "notes_on_the_results": {"doubts": ["With 2, 3, 4 in the cell, atoms of the slab move by up to 0.9 Å, which the listed structures don't show. So those energies include a lifting of atoms or a rebuilding of the face, which wasn't searched for itself. They can lie several eV a cell above the lowest, so no further copy's energy is listed between such a row and the next."]}, "run_times": ["a search for a fragment's layers with the learned potential PET-MAD (124 atoms): 2,212 s on 16 vCPUs (AMD EPYC).", "anneals by molecular dynamics, and relaxations with a learned potential, and not DFT, 5 runs (74 to 114 atoms): 94 to 147 s each on one shared H100.", "relaxations with a learned potential, and not DFT, 5 runs (74 to 114 atoms): 1 to 3 s each on one shared H100.", "rev-vdW-DF2 relaxation of a slab in our DFT code, 18 runs (64 to 114 atoms): 52 to 617 s each on 16 vCPUs (AMD EPYC, Intel Xeon).", "rev-vdW-DF2 single point on a slab in our DFT code, with a search for lower electronic states, 7 runs (64 to 114 atoms): 33 to 350 s each on 16 vCPUs (AMD EPYC, Intel Xeon).", "r²SCAN+rVV10 single point on a slab in our DFT code, with a search for lower electronic states, 6 runs (64 to 114 atoms): 89 to 195 s each on 16 vCPUs (AMD EPYC).", "optB88-vdW single point on a slab in our DFT code, with a search for lower electronic states, 6 runs (64 to 114 atoms): 36 to 115 s each on 16 vCPUs (AMD EPYC, Intel Xeon).", "RPBE single point on a slab in our DFT code, with a search for lower electronic states, 6 runs (64 to 114 atoms): 25 to 99 s each on 16 vCPUs (AMD EPYC, Intel Xeon)."]}